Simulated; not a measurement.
{"formula": "C8H12O2", "space_group": "P2_1/c", "property": "Bader charges", "method": {"name": "r²SCAN+rVV10, with Bader's analysis of the density", "program": "our DFT code", "known_error": "In our tests on over 100 crystals, our DFT code's and VASP's mean charges of an element differed by 0.01 e in the median, and by about 0.3 e at most, in perchlorates, where our DFT code's match a calculation with all the electrons."}, "notes": ["Sites are numbered by element in the order of the structure's list, and are given only where an element's atoms differ by 0.05 e or more.", "A Bader charge is not an oxidation state: in a salt it's usually smaller, and in an alloy it also counts how the atoms share the space.", "Our own script averages the atoms' charges, and gives any maximum of the density on a bond between two like atoms of a non-metal or metalloid to those atoms.", "The remaining notes are on the crystal's structure and ground state.", "In a crystal of molecules, the gap in r²SCAN+rVV10 was typically 35 to 45% narrower than by G₀W₀ in our tests."], "caution": "The crystal's structure or ground state is in some doubt; see the notes after the results.", "structure": {"cell": {"a": 5.768, "b": 6.407, "c": 9.301, "beta": 110.36}, "sites": [["C", "4e", 0.0012, 0.1817, 0.4253], ["C", "4e", 0.1751, 0.2161, 0.0723], ["C", "4e", 0.2277, 0.5867, 0.0516], ["C", "4e", 0.3295, 0.0969, 0.6616], ["H", "4e", 0.0497, 0.7197, 0.6767], ["H", "4e", 0.0761, 0.1365, 0.1369], ["H", "4e", 0.2928, 0.1016, 0.0439], ["H", "4e", 0.3651, 0.7048, 0.0536], ["H", "4e", 0.3043, 0.0725, 0.7715], ["H", "4e", 0.5261, 0.1161, 0.6822], ["O", "4e", 0.1484, 0.4888, 0.9028]], "relaxed_in": "r²SCAN+rVV10", "starting_structure": "a measured one from the Crystallography Open Database"}, "values": {"mean_charges_e": {"C": 0.23, "H": 0.03, "O": -1.08}, "charges_of_unlike_sites_e": {"C1": 0.45, "C2": 0.01, "C3": 0.46, "C4": 0.0, "H1": 0.06, "H2": 0.03, "H3": -0.01, "H4": 0.03, "H5": 0.01, "H6": 0.03}, "mean_basin_volumes_Å3": {"C": 7.4, "H": 6.4, "O": 12.4}}, "ground_state": {"method": "r²SCAN+rVV10", "program": "our DFT code", "energy_above_hull_meV_per_atom": 167, "magnetic_order": "none"}, "notes_on_the_results": {"notes": ["The remaining notes are on the crystal's structure and ground state.", "Its volume ends 9% smaller and its cell's a ends 6% shorter than in the measured structure from which it began. The calculation leaves out thermal and zero-point expansion."]}, "run_times": {"this_property": ["Our DFT code, r²SCAN+rVV10 single point with Bader charges (44 atoms, 120 k-points): 15 s on 16 vCPUs (Intel Xeon)."]}}